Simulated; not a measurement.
{"formula": "InGaP2", "space_group": "P-4m2", "property": "point defect", "of": {"defect": "P on In's site"}, "method": {"name": "r²SCAN supercell at one k-point, searched from several starting structures in PBEsol, corrected for its size, and set against HSE06's band edges, with the energies of the states that are stable or nearly so from a larger supercell of 96 atoms", "program": "VASP 6.6.1, with our DFT code for the band edges and the permittivity, and pydefect 0.10.1 for the correction", "known_error": "This sort of defect wasn't checked systematically, but donors' levels deeper than 0.1 eV were 0.4 eV from measured ones on average, and anion vacancies' 0.6 eV; formation energies were 0.5 eV off for Schottky and Frenkel pairs, nearly all in halides, and a like calculation of neutral oxygen vacancies was 0.8 eV off; those tests had no larger supercell."}, "notes": ["Charges from +2 to −4 were calculated, in a supercell of 48 atoms whose images lie 10.6 Å apart. There, at one mean-value k-point, away from Γ, VASP relaxed 26 defect structures with PBEsol, and then, with r²SCAN, the best at each charge that the defect held. A relaxation stops, often at its first step in the second functional, once it is predicted to gain under 4 meV more in the first or 8 meV in the second, and that gain is counted. One that runs out of steps may have up to 50 meV left. The size correction (after Kumagai and Oba) uses a static permittivity of 12.2 to 12.3 by axis.", "The remaining notes are on the crystal's structure and ground state.", "The gap in r²SCAN is typically 20 to 30% too narrow, by our tests."], "caution": "Some of these results are doubtful; see the notes after them.", "structure": {"cell": {"a": 4.002, "c": 5.718}, "sites": [["In", "1a", 0, 0, 0], ["Ga", "1c", 0.5, 0.5, 0.5], ["P", "2g", 0, 0.5, 0.2714]], "relaxed_in": "r²SCAN", "starting_structure": "an ordered model of a disordered alloy, made by putting other elements into a structure from the Materials Project or the Crystallography Open Database and relaxing it with the learned potential PET-OMat"}, "values": {"host_band_gap_eV": 1.75, "stable_charges": [2, 1, 0, -1], "transition_levels": [{"charges": "+2/+1", "above_valence_band_eV": 0.91, "below_conduction_band_eV": 0.84}, {"charges": "+1/0", "above_valence_band_eV": 1.09, "below_conduction_band_eV": 0.67}, {"charges": "0/-1", "above_valence_band_eV": 1.59, "below_conduction_band_eV": 0.16}], "formation_energy_with_fermi_level_at_valence_band_top_eV": {"+2": -0.02, "+1": 0.89, "0": 1.98, "-1": 3.57, "-2": 5.47}, "formation_energy_with_fermi_level_in_mid_gap_eV": 1.73, "growth_for_these_energies": {"favours_the_defect": "most", "chemical_potentials_from_elements_at_0_K_eV": {"P": 0.0, "In": -0.76}, "in_equilibrium_with": ["the phases into which the crystal would decompose, in its place", "elemental P", "solid GaP from the Materials Project"]}, "opposite_growth": {"chemical_potentials_from_elements_at_0_K_eV": {"P": -0.76, "In": 0.0}, "in_equilibrium_with": ["the phases into which the crystal would decompose, in its place", "elemental In", "solid GaP from the Materials Project"], "adds_to_formation_energy_eV": 1.51}, "unpaired_electrons": {"+2": 0, "+1": 1, "0": 0, "-1": 1}, "capture_of_a_carrier": {"charge_before": 1, "captures": "hole", "zero_phonon_line_eV": 0.91, "relaxation_energy_eV": 0.29, "mean_phonon_energy_meV": 31, "huang_rhys_factor": 9.5, "classical_barrier_to_nonradiative_capture_eV": 0.32, "emission_peak_if_radiative_eV": 0.62, "emission_width_at_300_K_eV": 0.31}}, "ground_state": {"method": "r²SCAN", "program": "our DFT code", "energy_above_hull_meV_per_atom": 29, "magnetic_order": "none"}, "notes_on_the_results": {"notes": ["Aligned by the mean electrostatic potential, HSE06's valence-band top lies 0.25 eV below r²SCAN's, and its conduction-band bottom 0.15 eV above r²SCAN's, whose gap is 1.35 eV with the supercell's settings. Unless it is said below, a deep level stays put while those edges move, so its depth changes by that edge's shift.", "With r²SCAN, VASP also relaxed the states that are stable or nearly so in a larger supercell, of 96 atoms whose images lie 14.0 Å apart, and corrected them likewise. That changed their energies by −0.01 eV at +2, +0.03 eV at +1, +0.05 eV at 0, +0.04 eV at −1 and +0.04 eV at −2. The results include those changes, while the structures, the relaxation that follows a capture and any other state's energy are the first cell's. Counting from the valence-band top, the first cell alone gave (+2/+1) at 0.87 eV; (+1/0) at 1.07 eV; (0/−1) at 1.59 eV.", "At a charge of +2, it has 4 P at 2.26 Å, where In had 4 P at 2.53 Å. At a charge of +1, with one unpaired electron and 70% of the atoms' spin on four P, it has 4 P at 2.31 to 2.36 Å, where In had 4 P at 2.53 Å. At a charge of 0, it has 3 P at 2.23 to 2.27 Å, where In had 4 P at 2.53 Å, and lies 1.3 Å off the site. At a charge of −1, with one unpaired electron and 64% of the atoms' spin on two P, it has 3 P at 2.21 to 2.57 Å, where In had 4 P at 2.53 Å, and lies 1.1 Å off the site.", "At a charge of −2 it or the atoms near it can rearrange, but the best such structure that was found misses being stable by 0.15 eV where it comes nearest: it has 2 P at 2.18 Å, where In had 4 P at 2.53 Å, and lies 0.9 Å off the site.", "These energies put the crystal 29 meV per atom above its competing phases of other formulas, which is within the functional's error, so it is taken as level with them, which narrows the chemical potentials' range or fixes them.", "At a charge of +1 the defect can capture a hole from the valence-band top, which frees 0.91 eV. The atoms then move, by 2.1 amu^½ Å in mass-weighted distance, and give 0.29 eV to phonons, so the emission peaks at 0.62 eV. Of that relaxation, 0.06 eV is the correction for the cell's size, mostly for the ions' polarisation beyond it. The motion and its forces are only those within the cell. By the forces that set off that motion, the phonons' mean energy is 31 meV, and so the Huang–Rhys factor is 9.5. That makes the band 0.22 eV wide at half its height in the cold, and 0.31 eV at 300 K. The two states' parabolas cross 0.32 eV up, which is the classical barrier to capture without light. Any error in HSE06's gap passes into these energies. Stiff modes rule the phonons' mean energy, so the Huang–Rhys factor is a lower bound. In our tests in GaN, this method's emission peaks were 0.15 to 0.9 eV too low.", "With the Fermi level at the valence-band top, the formation energy is 8.19 eV at a charge of −3 and 11.13 eV at −4. By these runs those charges are never stable, and in a larger cell the defect may not keep them.", "With the Fermi level less than 0.01 eV above the valence-band top its energy is below zero, so it would form until it had pushed the Fermi level back.", "The charge +1 is stable by only 0.09 eV, which is within this method's error, so it may not be stable at all. Only the nearest neighbours are listed, so longer bonds may be left out.", "The remaining notes are on the crystal's structure and ground state.", "Another structure of this formula, one from Alexandria in space group I-42d, lies 17 meV per atom below the crystal."]}, "run_times": {"this_property": ["Our DFT code, r²SCAN single point (4 atoms, 96 k-points): 8 s on 4 vCPUs (Intel Xeon Platinum 8488C).", "Our DFT code, HSE06 single point with band energies (4 atoms, 245 k-points, bands at 1 k-point): 27 s on 16 vCPUs (AMD EPYC).", "Our DFT code, r²SCAN single point with band energies (4 atoms, 245 k-points, bands at 4 k-points): 6 s on 4 vCPUs (AMD EPYC).", "Our DFT code, r²SCAN DFPT Γ-point phonons, permittivity and Born charges with their ground state (4 atoms, 256 k-points, 864-point k-mesh for the density and further k-points of its own for the field's response): 58 s on 4 vCPUs (Intel Xeon 6975P-C).", "pydefect, finite-size charge corrections, 33 runs: 2 to 3 s each on 4 vCPUs (AMD EPYC), summing to 70 s.", "Its runs, timed or not, include those on the perfect crystal, and any on an element, but not those behind its hull of competing phases."]}}